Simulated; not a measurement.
{"formula": "Cr3GeN", "space_group": "P-42_1m", "property": "electric field gradients and quadrupole couplings", "method": {"name": "r²SCAN", "program": "dft", "known_error": "In our tests on 74 crystals, none a known magnet or with a U, 83 quadrupole couplings lay typically 10% from the measured ones, but small ones can be far off, and in four salts with nearly degenerate d orbitals Fe's Mössbauer splittings were mostly 1.6 to 3 times too large."}, "notes": ["The gradients are for atoms at rest. Vzz is the tensor's principal value of largest size. A coupling is the size of eQVzz/h, for the isotope's tabulated quadrupole moment Q (Stone, IAEA, INDC(NDS)-0833, 2021). A site's number counts its element's sites in the structure's order.", "The gradients are those of the magnetic state, whose order, uneven filling of the orbitals or slight distortion can give a site a gradient or an asymmetry that the structure's symmetry forbids. Where it makes a site's atoms differ, the largest is given. An NQR line leaves out the hyperfine field of that order, which would split it.", "The remaining notes are on the crystal's structure and ground state.", "A real form can lie above another if it is made at high pressure or temperature. DFT can also misrank two forms, as r²SCAN puts rutile above anatase, and hcp Co above bcc.", "r²SCAN can give a metal moments that are too large, or that the real one lacks, and can choose the wrong order.", "r²SCAN's large moments on Cr made several metals' volumes over 5% too large in our tests.", "r²SCAN puts the magnetic metals Cr, Fe and Co too low in energy beside many of their compounds, so this crystal's energy above the hull may be too high."], "caution": "Some of these results are doubtful; see the notes after them.", "values": {"sites": {"Cr1": {"Vzz_1e21_V_per_m2": -5.4, "asymmetry": 0.0, "isotope": "53Cr", "quadrupole_coupling_size_MHz": 19.6, "highest_NQR_line_MHz": 9.8}, "Cr2": {"Vzz_1e21_V_per_m2": -5.62, "asymmetry": 0.34, "isotope": "53Cr", "quadrupole_coupling_size_MHz": 20.4, "highest_NQR_line_MHz": 10.4}, "Ge": {"Vzz_1e21_V_per_m2": 6.17, "asymmetry": 0.37, "isotope": "73Ge", "quadrupole_coupling_size_MHz": 29.2, "highest_NQR_line_MHz": 4.82}, "N": {"Vzz_1e21_V_per_m2": -0.02}}}, "structure": {"cell": {"a": 5.583, "c": 4.032}, "sites": [["Cr", "2a", 0, 0, 0], ["Cr", "4e", 0.2135, 0.7135, 0.4344], ["Ge", "2c", 0, 0.5, 0.9505], ["N", "2b", 0, 0, 0.5]], "relaxed_in": "r²SCAN", "starting_structure": "a measured one from the Crystallography Open Database"}, "ground_state": {"method": "r²SCAN", "program": "dft", "energy_above_hull_meV_per_atom": 33, "magnetic_order": "antiferromagnetic"}, "notes_on_the_results": {"notes": ["By Löwdin's projections, N's p orbital along the axis of Vzz holds 1.45 electrons, and the two across it 1.45 each on average. These counts move charge from anions to cations, so they compare only between sites with like neighbours, and to about 0.03 electron. In our tests an imbalance of under 0.2 electron followed the gradient poorly.", "At Cr1, Cr2 and Ge, a coarser mesh of k-points may change the gradient by up to a quarter, or by 0.04 × 10²¹ V/m² where it is small.", "At N the asymmetry comes out as 0.00, with Vzz along c (towards a neighbouring Cr), and 14N's coupling and highest NQR line as 0.012 and 0.009 MHz. Only Vzz is given as a value, and it shows only that the gradient is near zero, since in a metal so small a one may be mostly the k-mesh's noise.", "The remaining notes are on the crystal's structure and ground state.", "Its volume ends 8% larger than in the measured structure from which it began, which is beyond the usual error.", "Another structure of this formula, one built by analogy with a form of V₃GeN, in space group Cmcm, lies 17 meV per atom below the crystal."]}, "run_times": {"this_property": ["r²SCAN single point with electric field gradients, 2 runs (20 atoms, spin-polarised): 58 s (384 k-points) and 1.7 min (720 k-points) on 16 vCPUs (AMD EPYC).", "r²SCAN single point (20 atoms, 384 k-points, spin-polarised): 47 s on 16 vCPUs (AMD EPYC).", "Together these used 55 vCPU-minutes."]}}